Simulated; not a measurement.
{"material": "amorphous Ta₂Zr₂O₉ on 4H-SiC", "family": "amorphous insulators on GaN and silicon carbide", "design": {"channel": "4H-SiC", "host": "Zr", "guest": "Ta", "share": 0.5, "nitrogen": 0}, "what": "one periodic stack of amorphous Ta₂Zr₂O₉ and 4H-SiC(0001), with two interfaces", "formula": "Ta14Zr14C120H24O75Si120", "method": "Quenched from the melt with the learned potential PET-MAD, and partly relaxed in r²SCAN with the channel's inner planes held. The barriers use this stack's line-up, HSE06 edges for the channel, and dielectric-dependent PBE0 edges for the vibrating glass. The channel is two mirrored halves, whose backs are capped with hydrogen and face each other across a gap.", "check_against_measurements": {"summary": "Barriers for holes were compared with 18 photoemission values from three groups, mostly of simple oxides on GaN. A change of insulator within one group's values was 0.63 eV off, against 1.03 eV for predicting no change, but among the metal oxides alone it was hardly better than predicting no change. Barriers for electrons failed the same check (1.6 eV off, no better than no change), and oxynitrides, the interface's own dipole and the other properties are unchecked.", "properties": {"barrier for holes": {"bar": "missed, with an error in a change of 0.63 eV, where 0.5 was allowed and predicting no change gives 1.03", "least_change_taken_as_resolved": "0.65 eV"}}, "failed": {"barrier for electrons": "an error in a change of 1.63 eV, against a bar of 0.50 and 1.60 for predicting no change"}}, "known_limit": "Against 12 measured cases on GaN and SiC, ten of this method's conduction edges were within about 0.8 eV, as often high as low. MgO's was about 3 eV too low, and that of an oxide of Al and Ti 1.5 eV too high. So a change in the barrier for electrons between insulators was no better than predicting none.", "caveats": ["By our own rule, a cell is partly crystallised if its cations' strongest Bragg peak is over half a perfect crystal's. Glassy ones have 0.15 to 0.4 of it, and some lie between.", "The hybrid's gaps of these glasses can miss those of real films by about 2 eV either way. Silica's is 9.9 eV against a measured 8.9 (Afanas'ev and Stesmans, 2000), and MgO's barriers on GaN are 2.3 eV for holes and 0.1 for electrons, against a measured 1.2 and 2.8 (Supardan and colleagues, 2019)."], "quench_ps": 13.8, "partly_crystallised": false, "strongest_bragg_peak_of_the_cations": 0.31, "barriers_ev": {"electrons": 0.16, "holes": 2.257}, "r2scan_gap_at_one_k_point_ev": 2.535, "largest_force_left_ev_angstrom": 0.078, "structure_from_learned_potential": {"lattice_angstrom": [[9.228, 5.328, 0.0], [-9.228, 5.328, 0.0], [0.0, 0.0, 43.558]], "sites_fractional": [["Si", 0.0003, 0.4978, 0.629], ["Si", 0.164, 0.8279, 0.6287], ["Si", 0.9993, 0.9962, 0.6282], ["Si", 0.165, 0.33, 0.6304], ["Si", 0.3326, 0.6662, 0.6301], ["Si", 0.3347, 0.1666, 0.6294], ["Si", 0.5025, 0.4966, 0.6291], ["Si", 0.6649, 0.8314, 0.629], ["Si", 0.5051, 0.9999, 0.6308], ["Si", 0.6671, 0.3298, 0.6299], ["Si", 0.8344, 0.668, 0.6295], ["Si", 0.8354, 0.1654, 0.6289], ["C", 0.1667, 0.6642, 0.6141], ["C", 0.3345, 0.998, 0.6165], ["C", 0.1668, 0.1648, 0.6151], ["C", 0.3338, 0.4978, 0.6165], ["C", 0.499, 0.832, 0.6151], ["C", 0.5014, 0.3311, 0.6145], ["C", 0.6665, 0.6649, 0.6146], ["C", 0.8333, 0.9978, 0.6147], ["C", 0.6689, 0.1659, 0.6148], ["C", 0.8328, 0.4991, 0.6158], ["C", 0.0001, 0.8317, 0.614], ["C", 0.0012, 0.332, 0.6147], ["Si", 0.1668, 0.6663, 0.5713], ["Si", 0.3338, 0.9997, 0.5721], ["Si", 0.1668, 0.1666, 0.5715], ["Si", 0.3332, 0.4996, 0.5721], ["Si", 0.4995, 0.8332, 0.5717], ["Si", 0.5004, 0.333, 0.5714], ["Si", 0.6665, 0.6662, 0.5714], ["Si", 0.8331, 0.9996, 0.5713], ["Si", 0.667, 0.1666, 0.5716], ["Si", 0.833, 0.4998, 0.5719], ["Si", 0.9998, 0.8329, 0.5711], ["Si", 0.0003, 0.3332, 0.5715], ["C", 0.1667, 0.5, 0.557], ["C", 0.3333, 0.8333, 0.557], ["C", 0.1667, 1.0, 0.557], ["C", 0.3333, 0.3333, 0.557], ["C", 0.5, 0.6667, 0.557], ["C", 0.5, 0.1667, 0.557], ["C", 0.6667, 0.5, 0.557], ["C", 0.8333, 0.8333, 0.557], ["C", 0.6667, 1.0, 0.557], ["C", 0.8333, 0.3333, 0.557], ["C", 0.0, 0.6667, 0.557], ["C", 0.0, 0.1667, 0.557], ["Si", 0.1667, 0.5, 0.5135], ["Si", 0.3333, 0.8333, 0.5135], ["Si", 0.1667, 1.0, 0.5135], ["Si", 0.3333, 0.3333, 0.5135], ["Si", 0.5, 0.6667, 0.5135], ["Si", 0.5, 0.1667, 0.5135], ["Si", 0.6667, 0.5, 0.5135], ["Si", 0.8333, 0.8333, 0.5135], ["Si", 0.6667, 1.0, 0.5135], ["Si", 0.8333, 0.3333, 0.5135], ["Si", 0.0, 0.6667, 0.5135], ["Si", 0.0, 0.1667, 0.5135], ["C", 0.1667, 0.6667, 0.4991], ["C", 0.3333, 0.0, 0.4991], ["C", 0.1667, 0.1667, 0.4991], ["C", 0.3333, 0.5, 0.4991], ["C", 0.5, 0.8333, 0.4991], ["C", 0.5, 0.3333, 0.4991], ["C", 0.6667, 0.6667, 0.4991], ["C", 0.8333, 0.0, 0.4991], ["C", 0.6667, 0.1667, 0.4991], ["C", 0.8333, 0.5, 0.4991], ["C", 0.0, 0.8333, 0.4991], ["C", 0.0, 0.3333, 0.4991], ["Si", 0.1667, 0.6667, 0.4557], ["Si", 0.3333, 0.0, 0.4557], ["Si", 0.1667, 0.1667, 0.4557], ["Si", 0.3333, 0.5, 0.4557], ["Si", 0.5, 0.8333, 0.4557], ["Si", 0.5, 0.3333, 0.4557], ["Si", 0.6667, 0.6667, 0.4557], ["Si", 0.8333, 0.0, 0.4557], ["Si", 0.6667, 0.1667, 0.4557], ["Si", 0.8333, 0.5, 0.4557], ["Si", 0.0, 0.8333, 0.4557], ["Si", 0.0, 0.3333, 0.4557], ["C", 1.0, 0.5, 0.4414], ["C", 0.1667, 0.8333, 0.4414], ["C", 0.0, 0.0, 0.4414], ["C", 0.1667, 0.3333, 0.4414], ["C", 0.3333, 0.6667, 0.4414], ["C", 0.3333, 0.1667, 0.4414], ["C", 0.5, 0.5, 0.4414], ["C", 0.6667, 0.8333, 0.4414], ["C", 0.5, 1.0, 0.4414], ["C", 0.6667, 0.3333, 0.4414], ["C", 0.8333, 0.6667, 0.4414], ["C", 0.8333, 0.1667, 0.4414], ["Si", 1.0, 0.5, 0.3979], ["Si", 0.1667, 0.8333, 0.3979], ["Si", 0.0, 0.0, 0.3979], ["Si", 0.1667, 0.3333, 0.3979], ["Si", 0.3333, 0.6667, 0.3979], ["Si", 0.3333, 0.1667, 0.3979], ["Si", 0.5, 0.5, 0.3979], ["Si", 0.6667, 0.8333, 0.3979], ["Si", 0.5, 1.0, 0.3979], ["Si", 0.6667, 0.3333, 0.3979], ["Si", 0.8333, 0.6667, 0.3979], ["Si", 0.8333, 0.1667, 0.3979], ["C", 0.1667, 0.6667, 0.3834], ["C", 0.3333, 0.0, 0.3834], ["C", 0.1667, 0.1667, 0.3834], ["C", 0.3333, 0.5, 0.3834], ["C", 0.5, 0.8333, 0.3834], ["C", 0.5, 0.3333, 0.3834], ["C", 0.6667, 0.6667, 0.3834], ["C", 0.8333, 0.0, 0.3834], ["C", 0.6667, 0.1667, 0.3834], ["C", 0.8333, 0.5, 0.3834], ["C", 0.0, 0.8333, 0.3834], ["C", 0.0, 0.3333, 0.3834], ["H", 0.1667, 0.6667, 0.3589], ["H", 0.3333, 0.0, 0.3589], ["H", 0.1667, 0.1667, 0.3589], ["H", 0.3333, 0.5, 0.3589], ["H", 0.5, 0.8333, 0.3589], ["H", 0.5, 0.3333, 0.3589], ["H", 0.6667, 0.6667, 0.3589], ["H", 0.8333, 0.0, 0.3589], ["H", 0.6667, 0.1667, 0.3589], ["H", 0.8333, 0.5, 0.3589], ["H", 0.0, 0.8333, 0.3589], ["H", 0.0, 0.3333, 0.3589], ["Si", 0.9968, 0.5018, 0.9992], ["Si", 0.1678, 0.8381, 0.0005], ["Si", 0.0016, 0.0031, 0.9999], ["Si", 0.1661, 0.3354, 0.0013], ["Si", 0.3293, 0.6652, 0.9996], ["Si", 0.3381, 0.1726, 0.9995], ["Si", 0.4954, 0.5025, 0.0007], ["Si", 0.6677, 0.8383, 0.9997], ["Si", 0.5002, 0.0038, 0.9996], ["Si", 0.6667, 0.3397, 0.0005], ["Si", 0.8332, 0.6723, 0.9994], ["Si", 0.8316, 0.167, 0.0005], ["C", 0.1648, 0.668, 0.0139], ["C", 0.3355, 0.0047, 0.0143], ["C", 0.1686, 0.1686, 0.0139], ["C", 0.3315, 0.5025, 0.0155], ["C", 0.4983, 0.8348, 0.0133], ["C", 0.5007, 0.3383, 0.0151], ["C", 0.6649, 0.6697, 0.0138], ["C", 0.8343, 0.0023, 0.0149], ["C", 0.666, 0.1707, 0.0141], ["C", 0.8331, 0.5048, 0.014], ["C", 0.0003, 0.8362, 0.0146], ["C", 0.9978, 0.335, 0.0141], ["Si", 0.1662, 0.6666, 0.0575], ["Si", 0.334, 0.0011, 0.0577], ["Si", 0.1671, 0.1667, 0.0576], ["Si", 0.3333, 0.5007, 0.0582], ["Si", 0.4996, 0.8334, 0.0573], ["Si", 0.5001, 0.3341, 0.058], ["Si", 0.6664, 0.6672, 0.0575], ["Si", 0.8336, 0.0002, 0.0579], ["Si", 0.6663, 0.1673, 0.0577], ["Si", 0.8334, 0.5011, 0.0576], ["Si", 0.9999, 0.8337, 0.0577], ["Si", 0.9994, 0.3336, 0.0576], ["C", 0.1667, 0.5, 0.0721], ["C", 0.3333, 0.8333, 0.0721], ["C", 0.1667, 1.0, 0.0721], ["C", 0.3333, 0.3333, 0.0721], ["C", 0.5, 0.6667, 0.0721], ["C", 0.5, 0.1667, 0.0721], ["C", 0.6667, 0.5, 0.0721], ["C", 0.8333, 0.8333, 0.0721], ["C", 0.6667, 1.0, 0.0721], ["C", 0.8333, 0.3333, 0.0721], ["C", 0.0, 0.6667, 0.0721], ["C", 0.0, 0.1667, 0.0721], ["Si", 0.1667, 0.5, 0.1156], ["Si", 0.3333, 0.8333, 0.1156], ["Si", 0.1667, 1.0, 0.1156], ["Si", 0.3333, 0.3333, 0.1156], ["Si", 0.5, 0.6667, 0.1156], ["Si", 0.5, 0.1667, 0.1156], ["Si", 0.6667, 0.5, 0.1156], ["Si", 0.8333, 0.8333, 0.1156], ["Si", 0.6667, 1.0, 0.1156], ["Si", 0.8333, 0.3333, 0.1156], ["Si", 0.0, 0.6667, 0.1156], ["Si", 0.0, 0.1667, 0.1156], ["C", 0.1667, 0.6667, 0.1301], ["C", 0.3333, 0.0, 0.1301], ["C", 0.1667, 0.1667, 0.1301], ["C", 0.3333, 0.5, 0.1301], ["C", 0.5, 0.8333, 0.1301], ["C", 0.5, 0.3333, 0.1301], ["C", 0.6667, 0.6667, 0.1301], ["C", 0.8333, 0.0, 0.1301], ["C", 0.6667, 0.1667, 0.1301], ["C", 0.8333, 0.5, 0.1301], ["C", 0.0, 0.8333, 0.1301], ["C", 0.0, 0.3333, 0.1301], ["Si", 0.1667, 0.6667, 0.1734], ["Si", 0.3333, 0.0, 0.1734], ["Si", 0.1667, 0.1667, 0.1734], ["Si", 0.3333, 0.5, 0.1734], ["Si", 0.5, 0.8333, 0.1734], ["Si", 0.5, 0.3333, 0.1734], ["Si", 0.6667, 0.6667, 0.1734], ["Si", 0.8333, 0.0, 0.1734], ["Si", 0.6667, 0.1667, 0.1734], ["Si", 0.8333, 0.5, 0.1734], ["Si", 0.0, 0.8333, 0.1734], ["Si", 0.0, 0.3333, 0.1734], ["C", 1.0, 0.5, 0.1877], ["C", 0.1667, 0.8333, 0.1877], ["C", 0.0, 0.0, 0.1877], ["C", 0.1667, 0.3333, 0.1877], ["C", 0.3333, 0.6667, 0.1877], ["C", 0.3333, 0.1667, 0.1877], ["C", 0.5, 0.5, 0.1877], ["C", 0.6667, 0.8333, 0.1877], ["C", 0.5, 1.0, 0.1877], ["C", 0.6667, 0.3333, 0.1877], ["C", 0.8333, 0.6667, 0.1877], ["C", 0.8333, 0.1667, 0.1877], ["Si", 1.0, 0.5, 0.2312], ["Si", 0.1667, 0.8333, 0.2312], ["Si", 0.0, 0.0, 0.2312], ["Si", 0.1667, 0.3333, 0.2312], ["Si", 0.3333, 0.6667, 0.2312], ["Si", 0.3333, 0.1667, 0.2312], ["Si", 0.5, 0.5, 0.2312], ["Si", 0.6667, 0.8333, 0.2312], ["Si", 0.5, 1.0, 0.2312], ["Si", 0.6667, 0.3333, 0.2312], ["Si", 0.8333, 0.6667, 0.2312], ["Si", 0.8333, 0.1667, 0.2312], ["C", 0.1667, 0.6667, 0.2457], ["C", 0.3333, 0.0, 0.2457], ["C", 0.1667, 0.1667, 0.2457], ["C", 0.3333, 0.5, 0.2457], ["C", 0.5, 0.8333, 0.2457], ["C", 0.5, 0.3333, 0.2457], ["C", 0.6667, 0.6667, 0.2457], ["C", 0.8333, 0.0, 0.2457], ["C", 0.6667, 0.1667, 0.2457], ["C", 0.8333, 0.5, 0.2457], ["C", 0.0, 0.8333, 0.2457], ["C", 0.0, 0.3333, 0.2457], ["H", 0.1667, 0.6667, 0.2703], ["H", 0.3333, 0.0, 0.2703], ["H", 0.1667, 0.1667, 0.2703], ["H", 0.3333, 0.5, 0.2703], ["H", 0.5, 0.8333, 0.2703], ["H", 0.5, 0.3333, 0.2703], ["H", 0.6667, 0.6667, 0.2703], ["H", 0.8333, 0.0, 0.2703], ["H", 0.6667, 0.1667, 0.2703], ["H", 0.8333, 0.5, 0.2703], ["H", 0.0, 0.8333, 0.2703], ["H", 0.0, 0.3333, 0.2703], ["O", 0.5061, 0.004, 0.9615], ["O", 0.4756, 0.4915, 0.9628], ["O", 0.3231, 0.2689, 0.8489], ["Ta", 0.3647, 0.9057, 0.7511], ["O", 0.9678, 0.6389, 0.7183], ["O", 0.4884, 0.9177, 0.9085], ["O", 0.82, 0.467, 0.8849], ["O", 0.5074, 0.6454, 0.7276], ["O", 0.775, 0.2969, 0.8292], ["O", 0.9993, 0.2574, 0.8424], ["O", 0.8646, 0.6802, 0.8339], ["O", 0.5308, 0.0108, 0.6678], ["O", 0.3102, 0.5089, 0.8415], ["O", 0.3472, 0.1866, 0.667], ["O", 0.6862, 0.4675, 0.7834], ["O", 0.557, 0.9649, 0.7368], ["Zr", 0.2881, 0.8784, 0.9251], ["O", 0.9823, 0.497, 0.9618], ["Ta", 0.2873, 0.487, 0.9334], ["O", 0.6596, 0.3529, 0.9625], ["O", 0.9995, 0.9918, 0.6665], ["O", 0.1477, 0.4319, 0.786], ["O", 0.739, 0.1967, 0.9081], ["O", 0.6361, 0.4291, 0.8431], ["Zr", 0.8514, 0.8501, 0.9349], ["O", 0.8349, 0.8123, 0.719], ["O", 0.6563, 0.3154, 0.6677], ["O", 0.4741, 0.594, 0.7875], ["O", 0.4671, 0.109, 0.8445], ["O", 0.8824, 0.7677, 0.8952], ["O", 0.083, 0.0045, 0.7867], ["O", 0.1187, 0.2544, 0.7421], ["Ta", 0.8244, 0.0979, 0.8257], ["O", 0.1197, 0.0418, 0.7201], ["O", 0.6606, 0.4922, 0.7184], ["O", 0.2517, 0.0052, 0.8995], ["O", 0.9073, 0.4453, 0.7779], ["Ta", 0.9155, 0.8306, 0.8005], ["O", 0.8079, 0.3453, 0.7273], ["O", 0.6072, 0.9433, 0.8009], ["O", 0.9326, 0.6914, 0.777], ["O", 0.1729, 0.3469, 0.9644], ["Zr", 0.6634, 0.6806, 0.695], ["O", 0.6038, 0.6505, 0.8562], ["Zr", 0.6501, 0.2389, 0.8692], ["O", 0.8421, 0.1631, 0.6666], ["O", 0.1241, 0.4368, 0.9091], ["O", 0.3169, 0.6459, 0.9618], ["O", 0.3192, 0.6661, 0.6675], ["O", 0.0066, 0.4987, 0.6663], ["Ta", 0.7413, 0.6017, 0.8759], ["O", 0.062, 0.109, 0.8904], ["O", 0.3661, 0.1922, 0.9622], ["O", 0.1488, 0.4922, 0.7273], ["Ta", 0.2477, 0.1741, 0.8869], ["O", 0.3295, 0.338, 0.9156], ["O", 0.1311, 0.6957, 0.9086], ["O", 0.3211, 0.8942, 0.796], ["O", 0.8111, 0.1499, 0.9632], ["Zr", 0.6778, 0.1405, 0.6992], ["O", 0.39, 0.7927, 0.8527], ["Zr", 0.5757, 0.7929, 0.7639], ["O", 0.143, 0.8094, 0.6661], ["O", 0.856, 0.1372, 0.722], ["Ta", 0.4605, 0.948, 0.8263], ["O", 0.3689, 0.3319, 0.7264], ["O", 0.6303, 0.5307, 0.9119], ["Ta", 0.1251, 0.4458, 0.8274], ["Ta", 0.8258, 0.4878, 0.8144], ["O", 0.1801, 0.8514, 0.9637], ["Zr", 0.9607, 0.3123, 0.7527], ["O", 0.8319, 0.6898, 0.9621], ["Ta", 0.8137, 0.5137, 0.7451], ["Zr", 0.0234, 0.1542, 0.6966], ["Zr", 0.3204, 0.4809, 0.7519], ["Ta", 0.6695, 0.0315, 0.9326], ["O", 0.2257, 0.8345, 0.7209], ["O", 0.5181, 0.4902, 0.6673], ["O", 0.4303, 0.6345, 0.9078], ["Zr", 0.5437, 0.787, 0.8792], ["O", 0.7631, 0.8116, 0.7786], ["O", 0.0321, 0.5521, 0.8323], ["O", 0.3477, 0.0795, 0.7588], ["O", 0.3232, 0.317, 0.7854], ["O", 0.997, 0.9982, 0.9622], ["Ta", 0.4905, 0.3144, 0.6961], ["Zr", 0.9816, 0.5017, 0.9167], ["O", 0.8377, 0.6877, 0.667], ["O", 0.8698, 0.16, 0.7856], ["Zr", 0.0173, 0.8394, 0.6993], ["O", 0.73, 0.9186, 0.907], ["O", 0.5103, 0.2465, 0.9019], ["Zr", 0.156, 0.6309, 0.6953], ["O", 0.6808, 0.855, 0.9618], ["O", 0.1505, 0.3117, 0.6681], ["O", 0.5241, 0.1842, 0.7162], ["Ta", 0.2203, 0.148, 0.759], ["O", 0.659, 0.8223, 0.6662], ["Zr", 0.4529, 0.4473, 0.8237], ["O", 0.6629, 0.0388, 0.855], ["O", 0.8678, 0.9522, 0.8304], ["O", 0.3541, 0.7238, 0.7604], ["Ta", 0.5142, 0.3519, 0.9365]]}, "structure_after_r2scan": {"lattice_angstrom": [[9.228, 5.328, 0.0], [-9.228, 5.328, 0.0], [0.0, 0.0, 43.558]], "sites_fractional": [["Si", 0.0007, 0.4977, 0.6288], ["Si", 0.1641, 0.8278, 0.6284], ["Si", 0.9999, 0.9963, 0.6278], ["Si", 0.1652, 0.3297, 0.6298], ["Si", 0.333, 0.6661, 0.6297], ["Si", 0.3348, 0.1665, 0.6291], ["Si", 0.5024, 0.4961, 0.6288], ["Si", 0.6649, 0.8309, 0.6286], ["Si", 0.5053, 0.9995, 0.6304], ["Si", 0.6672, 0.3295, 0.6296], ["Si", 0.8346, 0.6678, 0.6291], ["Si", 0.8358, 0.1652, 0.6284], ["C", 0.167, 0.6642, 0.614], ["C", 0.3346, 0.9979, 0.6165], ["C", 0.1672, 0.1648, 0.6149], ["C", 0.3342, 0.4977, 0.6164], ["C", 0.4992, 0.8317, 0.6149], ["C", 0.5015, 0.3308, 0.6144], ["C", 0.6665, 0.6645, 0.6145], ["C", 0.8334, 0.9974, 0.6146], ["C", 0.6691, 0.1658, 0.6146], ["C", 0.8331, 0.4989, 0.6158], ["C", 0.0005, 0.8317, 0.6139], ["C", 0.0014, 0.332, 0.6145], ["Si", 0.1668, 0.6662, 0.5712], ["Si", 0.3338, 0.9996, 0.572], ["Si", 0.1668, 0.1665, 0.5714], ["Si", 0.3333, 0.4995, 0.572], ["Si", 0.4995, 0.8331, 0.5716], ["Si", 0.5005, 0.3329, 0.5713], ["Si", 0.6665, 0.6661, 0.5713], ["Si", 0.8331, 0.9994, 0.5713], ["Si", 0.6671, 0.1666, 0.5715], ["Si", 0.833, 0.4997, 0.5718], ["Si", 0.9999, 0.8329, 0.571], ["Si", 0.0003, 0.3332, 0.5714], ["C", 0.1667, 0.5, 0.557], ["C", 0.3333, 0.8333, 0.557], ["C", 0.1667, 1.0, 0.557], ["C", 0.3333, 0.3333, 0.557], ["C", 0.5, 0.6667, 0.557], ["C", 0.5, 0.1667, 0.557], ["C", 0.6667, 0.5, 0.557], ["C", 0.8333, 0.8333, 0.557], ["C", 0.6667, 1.0, 0.557], ["C", 0.8333, 0.3333, 0.557], ["C", 0.0, 0.6667, 0.557], ["C", 0.0, 0.1667, 0.557], ["Si", 0.1667, 0.5, 0.5135], ["Si", 0.3333, 0.8333, 0.5135], ["Si", 0.1667, 1.0, 0.5135], ["Si", 0.3333, 0.3333, 0.5135], ["Si", 0.5, 0.6667, 0.5135], ["Si", 0.5, 0.1667, 0.5135], ["Si", 0.6667, 0.5, 0.5135], ["Si", 0.8333, 0.8333, 0.5135], ["Si", 0.6667, 1.0, 0.5135], ["Si", 0.8333, 0.3333, 0.5135], ["Si", 0.0, 0.6667, 0.5135], ["Si", 0.0, 0.1667, 0.5135], ["C", 0.1667, 0.6667, 0.4991], ["C", 0.3333, 0.0, 0.4991], ["C", 0.1667, 0.1667, 0.4991], ["C", 0.3333, 0.5, 0.4991], ["C", 0.5, 0.8333, 0.4991], ["C", 0.5, 0.3333, 0.4991], ["C", 0.6667, 0.6667, 0.4991], ["C", 0.8333, 0.0, 0.4991], ["C", 0.6667, 0.1667, 0.4991], ["C", 0.8333, 0.5, 0.4991], ["C", 0.0, 0.8333, 0.4991], ["C", 0.0, 0.3333, 0.4991], ["Si", 0.1667, 0.6667, 0.4557], ["Si", 0.3333, 0.0, 0.4557], ["Si", 0.1667, 0.1667, 0.4557], ["Si", 0.3333, 0.5, 0.4557], ["Si", 0.5, 0.8333, 0.4557], ["Si", 0.5, 0.3333, 0.4557], ["Si", 0.6667, 0.6667, 0.4557], ["Si", 0.8333, 0.0, 0.4557], ["Si", 0.6667, 0.1667, 0.4557], ["Si", 0.8333, 0.5, 0.4557], ["Si", 0.0, 0.8333, 0.4557], ["Si", 0.0, 0.3333, 0.4557], ["C", 1.0, 0.5, 0.4414], ["C", 0.1667, 0.8333, 0.4414], ["C", 0.0, 0.0, 0.4414], ["C", 0.1667, 0.3333, 0.4414], ["C", 0.3333, 0.6667, 0.4414], ["C", 0.3333, 0.1667, 0.4414], ["C", 0.5, 0.5, 0.4414], ["C", 0.6667, 0.8333, 0.4414], ["C", 0.5, 1.0, 0.4414], ["C", 0.6667, 0.3333, 0.4414], ["C", 0.8333, 0.6667, 0.4414], ["C", 0.8333, 0.1667, 0.4414], ["Si", 1.0, 0.5, 0.3979], ["Si", 0.1667, 0.8333, 0.3979], ["Si", 0.0, 0.0, 0.3979], ["Si", 0.1667, 0.3333, 0.3979], ["Si", 0.3333, 0.6667, 0.3979], ["Si", 0.3333, 0.1667, 0.3979], ["Si", 0.5, 0.5, 0.3979], ["Si", 0.6667, 0.8333, 0.3979], ["Si", 0.5, 1.0, 0.3979], ["Si", 0.6667, 0.3333, 0.3979], ["Si", 0.8333, 0.6667, 0.3979], ["Si", 0.8333, 0.1667, 0.3979], ["C", 0.1667, 0.6667, 0.3834], ["C", 0.3333, 0.0, 0.3834], ["C", 0.1667, 0.1667, 0.3834], ["C", 0.3333, 0.5, 0.3834], ["C", 0.5, 0.8333, 0.3834], ["C", 0.5, 0.3333, 0.3834], ["C", 0.6667, 0.6667, 0.3834], ["C", 0.8333, 0.0, 0.3834], ["C", 0.6667, 0.1667, 0.3834], ["C", 0.8333, 0.5, 0.3834], ["C", 0.0, 0.8333, 0.3834], ["C", 0.0, 0.3333, 0.3834], ["H", 0.1667, 0.6667, 0.3589], ["H", 0.3333, 0.0, 0.3589], ["H", 0.1667, 0.1667, 0.3589], ["H", 0.3333, 0.5, 0.3589], ["H", 0.5, 0.8333, 0.3589], ["H", 0.5, 0.3333, 0.3589], ["H", 0.6667, 0.6667, 0.3589], ["H", 0.8333, 0.0, 0.3589], ["H", 0.6667, 0.1667, 0.3589], ["H", 0.8333, 0.5, 0.3589], ["H", 0.0, 0.8333, 0.3589], ["H", 0.0, 0.3333, 0.3589], ["Si", 0.9962, 0.5004, 0.9992], ["Si", 0.1669, 0.8363, 0.0005], ["Si", 0.0002, 0.0013, 0.9998], ["Si", 0.1648, 0.3338, 0.0013], ["Si", 0.3285, 0.6637, 0.9995], ["Si", 0.3367, 0.1705, 0.9996], ["Si", 0.4946, 0.5009, 0.0007], ["Si", 0.6668, 0.8368, 0.9999], ["Si", 0.4992, 0.0019, 0.9999], ["Si", 0.666, 0.338, 0.0006], ["Si", 0.8325, 0.6705, 0.9997], ["Si", 0.8307, 0.1657, 0.0006], ["C", 0.1643, 0.6668, 0.0138], ["C", 0.3343, 0.003, 0.0143], ["C", 0.1674, 0.1672, 0.0137], ["C", 0.3308, 0.5011, 0.0154], ["C", 0.4975, 0.8332, 0.0133], ["C", 0.4999, 0.3368, 0.015], ["C", 0.664, 0.6681, 0.0137], ["C", 0.8336, 0.0012, 0.0148], ["C", 0.6653, 0.1694, 0.0141], ["C", 0.8325, 0.5033, 0.014], ["C", 0.9998, 0.835, 0.0145], ["C", 0.997, 0.3337, 0.014], ["Si", 0.1661, 0.6663, 0.0574], ["Si", 0.3338, 0.0008, 0.0577], ["Si", 0.1669, 0.1663, 0.0575], ["Si", 0.3331, 0.5004, 0.0582], ["Si", 0.4993, 0.8329, 0.0574], ["Si", 0.4999, 0.3339, 0.058], ["Si", 0.6661, 0.6669, 0.0575], ["Si", 0.8335, 0.0, 0.0578], ["Si", 0.6661, 0.1672, 0.0577], ["Si", 0.8333, 0.5008, 0.0576], ["Si", 0.9999, 0.8335, 0.0577], ["Si", 0.9992, 0.3333, 0.0576], ["C", 0.1667, 0.5, 0.0721], ["C", 0.3333, 0.8333, 0.0721], ["C", 0.1667, 1.0, 0.0721], ["C", 0.3333, 0.3333, 0.0721], ["C", 0.5, 0.6667, 0.0721], ["C", 0.5, 0.1667, 0.0721], ["C", 0.6667, 0.5, 0.0721], ["C", 0.8333, 0.8333, 0.0721], ["C", 0.6667, 1.0, 0.0721], ["C", 0.8333, 0.3333, 0.0721], ["C", 0.0, 0.6667, 0.0721], ["C", 0.0, 0.1667, 0.0721], ["Si", 0.1667, 0.5, 0.1156], ["Si", 0.3333, 0.8333, 0.1156], ["Si", 0.1667, 1.0, 0.1156], ["Si", 0.3333, 0.3333, 0.1156], ["Si", 0.5, 0.6667, 0.1156], ["Si", 0.5, 0.1667, 0.1156], ["Si", 0.6667, 0.5, 0.1156], ["Si", 0.8333, 0.8333, 0.1156], ["Si", 0.6667, 1.0, 0.1156], ["Si", 0.8333, 0.3333, 0.1156], ["Si", 0.0, 0.6667, 0.1156], ["Si", 0.0, 0.1667, 0.1156], ["C", 0.1667, 0.6667, 0.1301], ["C", 0.3333, 0.0, 0.1301], ["C", 0.1667, 0.1667, 0.1301], ["C", 0.3333, 0.5, 0.1301], ["C", 0.5, 0.8333, 0.1301], ["C", 0.5, 0.3333, 0.1301], ["C", 0.6667, 0.6667, 0.1301], ["C", 0.8333, 0.0, 0.1301], ["C", 0.6667, 0.1667, 0.1301], ["C", 0.8333, 0.5, 0.1301], ["C", 0.0, 0.8333, 0.1301], ["C", 0.0, 0.3333, 0.1301], ["Si", 0.1667, 0.6667, 0.1734], ["Si", 0.3333, 0.0, 0.1734], ["Si", 0.1667, 0.1667, 0.1734], ["Si", 0.3333, 0.5, 0.1734], ["Si", 0.5, 0.8333, 0.1734], ["Si", 0.5, 0.3333, 0.1734], ["Si", 0.6667, 0.6667, 0.1734], ["Si", 0.8333, 0.0, 0.1734], ["Si", 0.6667, 0.1667, 0.1734], ["Si", 0.8333, 0.5, 0.1734], ["Si", 0.0, 0.8333, 0.1734], ["Si", 0.0, 0.3333, 0.1734], ["C", 1.0, 0.5, 0.1877], ["C", 0.1667, 0.8333, 0.1877], ["C", 0.0, 0.0, 0.1877], ["C", 0.1667, 0.3333, 0.1877], ["C", 0.3333, 0.6667, 0.1877], ["C", 0.3333, 0.1667, 0.1877], ["C", 0.5, 0.5, 0.1877], ["C", 0.6667, 0.8333, 0.1877], ["C", 0.5, 1.0, 0.1877], ["C", 0.6667, 0.3333, 0.1877], ["C", 0.8333, 0.6667, 0.1877], ["C", 0.8333, 0.1667, 0.1877], ["Si", 1.0, 0.5, 0.2312], ["Si", 0.1667, 0.8333, 0.2312], ["Si", 0.0, 0.0, 0.2312], ["Si", 0.1667, 0.3333, 0.2312], ["Si", 0.3333, 0.6667, 0.2312], ["Si", 0.3333, 0.1667, 0.2312], ["Si", 0.5, 0.5, 0.2312], ["Si", 0.6667, 0.8333, 0.2312], ["Si", 0.5, 1.0, 0.2312], ["Si", 0.6667, 0.3333, 0.2312], ["Si", 0.8333, 0.6667, 0.2312], ["Si", 0.8333, 0.1667, 0.2312], ["C", 0.1667, 0.6667, 0.2457], ["C", 0.3333, 0.0, 0.2457], ["C", 0.1667, 0.1667, 0.2457], ["C", 0.3333, 0.5, 0.2457], ["C", 0.5, 0.8333, 0.2457], ["C", 0.5, 0.3333, 0.2457], ["C", 0.6667, 0.6667, 0.2457], ["C", 0.8333, 0.0, 0.2457], ["C", 0.6667, 0.1667, 0.2457], ["C", 0.8333, 0.5, 0.2457], ["C", 0.0, 0.8333, 0.2457], ["C", 0.0, 0.3333, 0.2457], ["H", 0.1667, 0.6667, 0.2703], ["H", 0.3333, 0.0, 0.2703], ["H", 0.1667, 0.1667, 0.2703], ["H", 0.3333, 0.5, 0.2703], ["H", 0.5, 0.8333, 0.2703], ["H", 0.5, 0.3333, 0.2703], ["H", 0.6667, 0.6667, 0.2703], ["H", 0.8333, 0.0, 0.2703], ["H", 0.6667, 0.1667, 0.2703], ["H", 0.8333, 0.5, 0.2703], ["H", 0.0, 0.8333, 0.2703], ["H", 0.0, 0.3333, 0.2703], ["O", 0.5048, 0.0007, 0.9616], ["O", 0.474, 0.4887, 0.9626], ["O", 0.3245, 0.267, 0.8484], ["Ta", 0.369, 0.9103, 0.7502], ["O", 0.9683, 0.6387, 0.7176], ["O", 0.4867, 0.9137, 0.9085], ["O", 0.8192, 0.4637, 0.8842], ["O", 0.5087, 0.6445, 0.7275], ["O", 0.7689, 0.2911, 0.8288], ["O", 0.9964, 0.2537, 0.8419], ["O", 0.8618, 0.6754, 0.8331], ["O", 0.5321, 0.0102, 0.6674], ["O", 0.3095, 0.5068, 0.8411], ["O", 0.3467, 0.186, 0.6668], ["O", 0.6861, 0.467, 0.783], ["O", 0.5605, 0.9649, 0.7362], ["Zr", 0.2857, 0.8723, 0.9253], ["O", 0.9821, 0.4943, 0.9618], ["Ta", 0.2854, 0.4836, 0.9335], ["O", 0.6584, 0.3505, 0.9624], ["O", 0.0013, 0.9923, 0.6662], ["O", 0.1452, 0.4296, 0.7858], ["O", 0.735, 0.1923, 0.9083], ["O", 0.6342, 0.4262, 0.8431], ["Zr", 0.848, 0.8445, 0.9354], ["O", 0.8336, 0.8105, 0.7187], ["O", 0.6557, 0.314, 0.6676], ["O", 0.4698, 0.5932, 0.7872], ["O", 0.4648, 0.1057, 0.8452], ["O", 0.8795, 0.7653, 0.895], ["O", 0.0804, 0.0033, 0.786], ["O", 0.1185, 0.255, 0.7415], ["Ta", 0.8224, 0.0938, 0.8251], ["O", 0.1187, 0.0411, 0.7198], ["O", 0.6615, 0.49, 0.7176], ["O", 0.2515, 0.9996, 0.8993], ["O", 0.906, 0.4447, 0.7774], ["Ta", 0.9145, 0.8271, 0.8001], ["O", 0.8078, 0.3455, 0.7269], ["O", 0.6102, 0.9442, 0.8008], ["O", 0.9337, 0.6926, 0.7757], ["O", 0.1706, 0.3437, 0.9642], ["Zr", 0.6625, 0.6792, 0.6943], ["O", 0.6034, 0.6485, 0.8566], ["Zr", 0.6476, 0.2354, 0.8695], ["O", 0.8432, 0.1631, 0.6662], ["O", 0.1231, 0.4334, 0.9089], ["O", 0.3159, 0.6435, 0.9616], ["O", 0.3207, 0.6665, 0.6672], ["O", 0.0085, 0.4992, 0.6662], ["Ta", 0.739, 0.5985, 0.8759], ["O", 0.0673, 0.109, 0.8893], ["O", 0.3638, 0.1889, 0.9621], ["O", 0.1493, 0.4933, 0.7272], ["Ta", 0.2523, 0.1718, 0.8866], ["O", 0.3287, 0.336, 0.9153], ["O", 0.1284, 0.6898, 0.9085], ["O", 0.3278, 0.8975, 0.7953], ["O", 0.8103, 0.1476, 0.9631], ["Zr", 0.679, 0.1408, 0.6983], ["O", 0.39, 0.7893, 0.852], ["Zr", 0.5751, 0.7913, 0.7636], ["O", 0.1418, 0.8077, 0.6658], ["O", 0.8565, 0.1379, 0.7216], ["Ta", 0.4622, 0.9475, 0.8265], ["O", 0.3693, 0.3308, 0.7259], ["O", 0.6296, 0.5271, 0.912], ["Ta", 0.1235, 0.442, 0.8273], ["Ta", 0.822, 0.4822, 0.8142], ["O", 0.1781, 0.8474, 0.9634], ["Zr", 0.9602, 0.3121, 0.7523], ["O", 0.8297, 0.6854, 0.9622], ["Ta", 0.8152, 0.5149, 0.7445], ["Zr", 0.0234, 0.1549, 0.6958], ["Zr", 0.3195, 0.4804, 0.7513], ["Ta", 0.6677, 0.0277, 0.9332], ["O", 0.2287, 0.8365, 0.7202], ["O", 0.5188, 0.4891, 0.667], ["O", 0.428, 0.6308, 0.9075], ["Zr", 0.5419, 0.7846, 0.8794], ["O", 0.7588, 0.8044, 0.779], ["O", 0.0273, 0.5458, 0.8318], ["O", 0.347, 0.0808, 0.7586], ["O", 0.3211, 0.3159, 0.7851], ["O", 0.9934, 0.9942, 0.9621], ["Ta", 0.49, 0.3119, 0.6958], ["Zr", 0.9789, 0.4958, 0.9168], ["O", 0.8376, 0.6878, 0.6667], ["O", 0.8705, 0.1601, 0.7853], ["Zr", 0.0172, 0.8392, 0.6988], ["O", 0.7283, 0.9162, 0.9071], ["O", 0.5058, 0.2435, 0.9019], ["Zr", 0.1584, 0.6321, 0.6947], ["O", 0.6785, 0.8519, 0.9618], ["O", 0.151, 0.3116, 0.6676], ["O", 0.5202, 0.1778, 0.7155], ["Ta", 0.2172, 0.1463, 0.7587], ["O", 0.659, 0.8213, 0.666], ["Zr", 0.4508, 0.4447, 0.8231], ["O", 0.6611, 0.0355, 0.8548], ["O", 0.8685, 0.9502, 0.8299], ["O", 0.3553, 0.7265, 0.7595], ["Ta", 0.5125, 0.349, 0.937]]}, "definitions": "The barrier for holes is the channel's valence edge less the insulator's, and that for electrons is the insulator's conduction edge less the channel's. By our own rule, the glass's valence edge passes over one filled level for every 20 anions, which in oxides usually puts it 0.2 to 0.7 eV under the highest, and with nitrogen can put it further. Its conduction edge passes over up to as many empty levels that are spread over fewer than ten atoms.", "run_times": ["r²SCAN and HSE06 on the channel's crystal (8 atoms): 8 s on 16 vCPUs (Intel Xeon).", "melt, quench and vibrations of the glass with PET-MAD, 6 runs (104 atoms): 978 to 2,252 s each on 4 vCPUs (AMD EPYC, Intel Xeon).", "r²SCAN relaxation of the glass in the DFT code, 6 runs (104 atoms): 138 to 628 s each on 16 vCPUs (AMD EPYC, Intel Xeon).", "levels of the glass in the DFT code, once with HSE06 and twice with dielectric-dependent PBE0, 6 runs (104 atoms): 210 to 450 s each on 16 vCPUs (AMD EPYC).", "melt and quench of the insulator on the channel with PET-MAD, 10 runs (271 atoms): 586 to 1,545 s each on 16 vCPUs (AMD EPYC, Intel Xeon).", "r²SCAN relaxation of the stack in the DFT code, 10 runs (367 atoms): 159 to 639 s each on 16 vCPUs (AMD EPYC, Intel Xeon)."]}